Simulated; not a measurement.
{"formula": "Sc3Ag", "space_group": "Immm", "property": "electric field gradients and quadrupole couplings", "method": {"name": "r²SCAN", "program": "dft", "known_error": "In our tests on 74 crystals, 83 quadrupole couplings of various elements lay typically 10% from the measured ones, and within 25% four times in five, though small ones can be far off."}, "notes": ["The gradients are for atoms at rest. Vzz is the tensor's principal value of largest size. A coupling is the size of eQVzz/h, for the isotope's tabulated quadrupole moment Q (Stone, IAEA, INDC(NDS)-0833, 2021). A site's number counts its element's sites in the structure's order."], "caution": "Some of these results are doubtful; see the notes after them.", "structure": {"cell": {"a": 3.502, "b": 4.907, "c": 10.358}, "sites": [["Sc", "2a", 0, 0, 0], ["Sc", "4j", 0.5, 0, 0.28], ["Ag", "2c", 0.5, 0.5, 0]], "relaxed_in": "r²SCAN", "starting_structure": "a calculated one from the Alexandria database"}, "values": {"sites": {"Sc1": {"Vzz_1e21_V_per_m2": -1.66, "asymmetry": 0.9, "Vzz_axis": "along c", "isotope": "45Sc", "quadrupole_coupling_size_MHz": 8.83, "highest_NQR_line_MHz": 1.73}, "Sc2": {"Vzz_1e21_V_per_m2": 3.75, "asymmetry": 0.16, "Vzz_axis": "along b", "isotope": "45Sc", "quadrupole_coupling_size_MHz": 20.0, "highest_NQR_line_MHz": 4.27}, "Ag": {"Vzz_1e21_V_per_m2": -5.41, "asymmetry": 0.69}}}, "ground_state": {"method": "r²SCAN", "program": "dft", "energy_above_hull_meV_per_atom": 49, "magnetic_order": "none"}, "notes_on_the_results": {"notes": ["At Ag, a coarser mesh of k-points may change the gradient by up to a quarter, or by 0.04 × 10²¹ V/m² where it is small.", "Where the asymmetry is near 1, Vzz's sign and axis say little.", "The remaining notes are on the crystal's structure and ground state.", "Another structure of this formula, one from Alexandria in space group Imma, lies 32 meV per atom below the crystal."]}, "run_times": {"this_property": ["r²SCAN single point with electric field gradients, 2 runs (4 atoms): 10 s (4,608 k-points) and 19 s (11,979 k-points) on 16 vCPUs (AMD EPYC)."]}}